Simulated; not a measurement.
{"material": "amorphous Hf₆₅Zr₁₉Y₁₁Ti₅ oxide", "family": "amorphous high-κ oxides", "design": {"base": "Hf", "second": "Zr", "second_percent": 19, "third": "Y", "third_percent": 11, "fourth": "Ti", "fourth_percent": 5, "nitrogen": 0}, "nominal_atomic_percent": {"Hf": 22.07, "O": 66.04, "Ti": 1.7, "Y": 3.74, "Zr": 6.45}, "method": "One cell of this glass, which learned potentials quenched from the melt and DFT then relaxed. One cell's values scatter about the glass's. Springs kept the hot anions from pairing. So fast a quench leaves more disorder than a real glass has, and the composition may really crystallise or unmix. VASP then calculated the cells in r²SCAN+rVV10 at one k-point, without spin. A cell counts as relaxed if no force is over 0.15 eV/Å. A learned potential proposes how the ions follow a strain or a field, and directions in which it slides are pinned. That can leave one cell's modulus a fifth too high. The moduli are Voigt's averages, an upper bound. Neighbours are counted within 1.32 times the cation's usual distance to its three nearest anions, and their means are over the cations. The mean bond length averages each kind of bond's median. The formation energy is from the elements' crystals and molecules, whose runs had their own cutoff and k-meshes, with no correction. The electrons' responses are plain r²SCAN's. The spectrum is of independent electrons on a finer mesh, with the empty bands raised by HSE06's shift. Tauc's line is fitted where α is 30,000 to 200,000 per cm, and no gap is given where it ends well below the cells' lowest transitions. The index is at 633 nm, from ε∞ in a finite field, with that spectrum's dispersion.", "check_against_measurements": {"summary": "Against measurements on dense films and bulk glasses of oxides and oxynitrides, this method's mean error, and its root-mean-square error in a change, were: density 1% low and 5% (45 cases); Young's modulus 18% low and 21% (29 cases); index 1% high and 3% (34 cases); dielectric constant κ 3% low and 37% (76 cases); Tauc gap 13% low and 23% (31 cases, and 1 with no value). Over amorphous materials of all sorts, they were 1% high and 2% for 50 bond lengths, and 1% high and 13% for 53 coordination numbers. No formation energy or thermal conductivity was compared.", "properties": {"density": {"bar": "met", "least_change_taken_as_resolved": "12%"}, "Young's modulus": {"bar": "missed, with an error in a change of 21% (23% among films), against a bar of 11% and 64% for predicting no change", "least_change_taken_as_resolved": "26%"}, "refractive index": {"bar": "missed, with an error in a change of 4.1% among films, against a bar of 3.5% and 19% for predicting no change", "least_change_taken_as_resolved": "7%"}, "dielectric constant κ": {"bar": "missed, with an error in a change of 37% (45% among films), against a bar of 15% and 90% for predicting no change", "least_change_taken_as_resolved": "57%"}, "Tauc gap": {"bar": "missed, with an error in a change of 23%, against a bar of 9% and 39% for predicting no change", "least_change_taken_as_resolved": "26%"}, "mean bond length": {"bar": "missed, with an error in a change of 2.7% among films, against a bar of 2% and 22% for predicting no change", "least_change_taken_as_resolved": "4%"}, "mean coordination number": {"bar": "missed, with an error in a change of 13% (15% among films), against a bar of 10% and 69% for predicting no change", "least_change_taken_as_resolved": "17%"}}}, "atoms_in_the_cell": {"Hf": 22, "O": 66, "Ti": 2, "Y": 4, "Zr": 6}, "density_g_per_cm3": 8.225, "youngs_modulus_gpa": 163.231, "mean_coordination": 6.559, "mean_bond_length_angstrom": 2.138, "formation_energy_ev_per_atom": -3.732, "static_dielectric_constant": 22.464, "refractive_index": 2.139, "tauc_gap_ev": 4.889, "bulk_modulus_gpa": 151.551, "shear_modulus_gpa": 61.807, "electronic_dielectric_constant": 4.435, "hse06_gap_between_levels_at_gamma_ev": 4.806, "failures": [], "structure_from_the_learned_potential": {"cubic_cell_side_angstrom": 10.706, "positions_angstrom": {"Hf": [[4.59, 0.546, 9.571], [5.182, 9.603, 2.492], [5.534, 8.129, 9.531], [5.47, 3.353, 0.648], [3.334, 5.81, 9.54], [9.455, 2.691, 0.323], [2.747, 8.767, 7.741], [7.876, 5.024, 2.289], [8.145, 8.116, 7.765], [3.051, 5.604, 5.473], [7.948, 1.425, 7.684], [2.313, 8.883, 4.463], [0.252, 5.753, 9.271], [10.203, 10.238, 6.274], [4.915, 3.149, 4.071], [9.014, 7.801, 0.195], [1.622, 1.188, 9.096], [0.216, 3.646, 3.647], [0.124, 0.52, 2.882], [7.848, 1.215, 3.803], [10.353, 3.404, 6.837], [0.995, 6.552, 2.528]], "O": [[1.02, 2.641, 8.017], [4.727, 6.622, 5.623], [0.646, 9.505, 1.934], [1.369, 2.119, 2.711], [0.387, 8.05, 4.044], [5.663, 4.178, 9.398], [3.765, 4.583, 0.577], [3.395, 9.803, 6.015], [1.086, 10.619, 4.738], [8.527, 10.169, 7.551], [7.534, 3.636, 0.497], [7.195, 0.901, 5.666], [9.701, 1.977, 3.896], [9.52, 3.841, 2.067], [6.952, 2.977, 3.48], [6.641, 0.3, 2.452], [3.343, 5.03, 7.698], [5.736, 9.468, 4.465], [1.686, 4.641, 10.042], [7.952, 6.269, 6.523], [9.403, 4.384, 5.087], [2.096, 7.567, 6.187], [0.693, 2.048, 0.058], [1.69, 7.309, 9.12], [8.22, 3.537, 7.388], [2.544, 9.965, 9.712], [6.678, 6.695, 8.708], [9.536, 6.541, 2.737], [3.955, 4.911, 3.683], [9.717, 1.455, 6.657], [9.994, 8.309, 6.853], [6.507, 8.647, 6.687], [2.466, 7.176, 1.165], [3.369, 1.387, 7.922], [7.545, 8.875, 9.714], [4.04, 7.405, 8.39], [4.192, 2.607, 2.169], [9.143, 6.76, 9.067], [3.238, 1.888, 10.352], [9.58, 4.257, 9.682], [9.359, 10.234, 4.103], [7.818, 6.159, 0.559], [5.545, 7.626, 2.759], [3.339, 9.834, 3.012], [0.093, 6.865, 0.51], [8.564, 1.483, 9.622], [4.768, 6.84, 0.078], [1.344, 4.629, 2.102], [5.998, 3.855, 5.852], [0.19, 5.325, 7.313], [0.905, 2.915, 5.385], [4.574, 1.344, 5.073], [5.95, 1.491, 10.66], [7.17, 5.649, 4.123], [5.922, 1.247, 7.96], [5.254, 9.704, 0.291], [1.126, 10.471, 7.511], [9.213, 1.016, 1.584], [3.425, 3.518, 5.615], [8.331, 8.9, 1.748], [4.726, 9.707, 8.246], [1.069, 5.431, 4.444], [2.808, 7.095, 3.6], [8.362, 7.95, 4.65], [10.278, 9.228, 10.165], [5.871, 4.901, 1.926]], "Ti": [[9.303, 8.457, 3.296], [7.624, 4.686, 5.706]], "Y": [[2.445, 1.425, 5.855], [7.601, 0.018, 0.419], [10.227, 6.57, 5.58], [4.679, 3.321, 7.5]], "Zr": [[7.604, 5.078, 9.498], [5.448, 10.49, 6.236], [2.305, 3.137, 1.06], [4.215, 6.227, 2.087], [1.337, 8.694, 0.147], [6.302, 7.5, 4.916]]}}, "structure_relaxed_by_dft": {"cubic_cell_side_angstrom": 10.649, "positions_angstrom": {"Hf": [[4.534, 0.487, 9.539], [5.175, 9.591, 2.438], [5.404, 8.044, 9.475], [5.5, 3.217, 0.577], [3.732, 5.422, 9.366], [9.604, 2.705, 0.192], [2.583, 8.749, 7.668], [7.866, 4.87, 2.224], [8.077, 8.119, 7.766], [3.046, 5.563, 5.375], [7.866, 1.424, 7.684], [2.252, 8.827, 4.349], [0.353, 5.934, 9.206], [10.118, 10.277, 6.244], [5.066, 3.26, 3.923], [8.858, 7.614, 0.35], [1.636, 1.224, 9.042], [0.272, 3.591, 3.769], [0.174, 0.59, 2.748], [7.876, 1.171, 3.756], [10.276, 3.417, 7.023], [0.988, 6.469, 2.411]], "O": [[0.263, 2.572, 8.733], [4.705, 6.627, 5.505], [0.707, 9.452, 2.015], [1.62, 2.067, 3.128], [0.357, 7.898, 3.936], [5.47, 4.097, 9.296], [3.755, 4.429, 0.663], [3.338, 9.791, 5.897], [1.003, 10.49, 4.699], [8.474, 10.156, 7.647], [7.547, 3.541, 0.418], [7.23, 0.835, 5.644], [9.768, 1.939, 3.941], [9.586, 3.793, 2.073], [7.15, 3.009, 3.469], [6.609, 0.352, 2.396], [3.47, 4.96, 7.412], [5.758, 9.431, 4.393], [1.881, 4.851, 9.711], [7.956, 6.267, 6.496], [9.41, 4.335, 5.16], [2.036, 7.532, 6.09], [0.851, 1.78, 0.544], [1.189, 7.791, 8.86], [8.134, 3.609, 7.562], [2.477, 10.07, 9.734], [6.512, 6.6, 8.585], [9.397, 6.574, 2.44], [3.905, 4.885, 3.561], [9.576, 1.53, 6.608], [9.88, 8.356, 6.764], [6.476, 8.612, 6.633], [2.442, 7.23, 1.106], [3.125, 1.536, 7.737], [7.39, 8.745, 9.707], [3.693, 7.32, 8.586], [4.308, 2.375, 2.174], [9.019, 6.757, 9.044], [3.309, 1.975, 10.248], [9.605, 4.478, 9.829], [9.304, 10.195, 3.992], [7.585, 6.044, 0.528], [5.499, 7.587, 2.71], [3.356, 9.905, 3.043], [0.128, 6.869, 0.455], [8.56, 1.493, 9.594], [4.857, 6.637, 0.082], [1.386, 4.514, 2.072], [6.053, 3.838, 5.745], [0.236, 5.333, 7.298], [0.962, 2.945, 5.668], [4.729, 1.418, 5.053], [5.973, 1.371, 10.551], [7.199, 5.634, 4.059], [5.818, 1.179, 7.89], [5.086, 9.594, 0.276], [1.06, 10.476, 7.504], [9.152, 1.085, 1.626], [3.464, 3.477, 5.36], [8.131, 8.836, 1.799], [4.576, 9.597, 8.174], [1.073, 5.399, 4.404], [2.777, 7.049, 3.499], [8.364, 7.876, 4.608], [9.965, 9.275, 10.4], [5.826, 4.624, 2.049]], "Ti": [[9.255, 8.438, 3.252], [7.64, 4.717, 5.63]], "Y": [[2.518, 1.392, 5.403], [7.72, 10.62, 0.387], [10.234, 6.577, 5.606], [4.66, 3.139, 7.222]], "Zr": [[7.607, 5.041, 9.342], [5.415, 10.406, 6.163], [2.472, 2.929, 1.343], [4.177, 6.2, 2.006], [1.214, 8.738, 0.115], [6.299, 7.479, 4.823]]}}, "run_times": ["melt and quench on the learned potential PET-MAD-S 1.6 (with VASP's single points, to correct its pressure), 6 runs (98 to 100 atoms): 4,722 to 13,597 s each on 4 vCPUs (AMD EPYC, Intel Xeon).", "r²SCAN+rVV10 relaxation in VASP, 6 runs (98 to 100 atoms): 352 to 1,405 s each on 16 vCPUs (AMD EPYC).", "r²SCAN response to a field in VASP, 4 runs (100 atoms): 974 to 2,596 s each on 16 vCPUs (AMD EPYC, Intel Xeon).", "r²SCAN+rVV10 force constants in VASP, 4 runs (100 atoms): 719 to 922 s each on 16 vCPUs (Intel Xeon).", "r²SCAN+rVV10 elastic constants in VASP, 6 runs (98 to 100 atoms): 1,121 to 2,693 s each on 16 vCPUs (AMD EPYC, Intel Xeon).", "HSE06 levels in VASP, 4 runs (100 atoms): 194 to 354 s each on 16 vCPUs (AMD EPYC, Intel Xeon).", "r²SCAN optical spectrum in VASP, 4 runs (100 atoms): 554 to 1,175 s each on 16 vCPUs (AMD EPYC, Intel Xeon)."]}